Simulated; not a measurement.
{"formula": "MnPd3Pt2", "space_group": "Cmmm", "property": "relaxed structure and formation energy", "method": {"name": "r²SCAN", "program": "dft", "known_error": "On magnetic metals in our tests, it missed measured formation enthalpies by 0.08 eV per atom and volumes by 2% on average. Its competing phases and elements may have used any of our builds. Put on one zero, their energies agreed within 0.13 meV per atom in nine of ten, but about one magnetic run in fifty ended in another state."}, "notes": ["A learned potential took the relaxation's first steps, and DFT finished it. No distortion of lower symmetry was looked for, except any that an order of spins or orbitals brings, so the crystal may be unstable against one.", "The values with spin–orbit coupling rest on a further run, with no atom moved and the spins started along c. All the others leave it out.", "The hull is built from a list of measured and predicted phases of these elements, in the same method. Most of those were relaxed by a learned potential and then loosely by DFT, which in a few left the potential's cell as it was.", "In our tests the cohesive energies of 22 transition metals missed by 0.4 eV per atom on average, and a compound carries its elements' errors in proportion.", "The states at the Fermi level are averaged over about 0.1 eV.", "A label such as Pd1 counts that element's sites, in the structure's order.", "The formation energy is relative to antiferromagnetic δ-Mn (lower in r²SCAN than its usual form), fcc Pd (ferromagnetic in r²SCAN, unlike the real metal; the moments lower that metal by about 10 meV per Pd atom) and fcc Pt.", "Our list of phases has no other structure of this formula, so none was compared.", "r²SCAN can give a metal moments that are too large, or that the real one lacks, and can choose the wrong order."], "values": {"formation_energy_eV_per_atom": -0.311, "energy_above_hull_meV_per_atom": 8, "cohesive_energy_eV_per_atom": 4.79, "band_gap_eV": 0.0, "states_at_fermi_level_per_eV_per_atom": 0.9, "unenhanced_sommerfeld_coefficient_mJ_per_K2_per_mol_of_atoms": 2.11, "density_g_per_cm3": 14.18, "volume_Å3_per_atom": 14.92, "magnetic_order": "antiferromagnetic", "kind_of_order_is_decided_in_this_method": true, "net_moment_μB_per_formula_unit": 0.0, "formation_energy_with_spin_orbit_eV_per_atom": -0.304, "band_gap_with_spin_orbit_eV": 0.0, "states_at_fermi_level_with_spin_orbit_per_eV_per_atom": 0.92, "dimensions_of_bonding": 3, "is_polar": false, "nearest_neighbours_Å": {"Mn–Pd": 2.73, "Pd–Pd": 2.75, "Pd–Pt": 2.75}, "neighbours": {"Mn": "8 Pd (4 at 2.73 and 4 at 2.76 Å) and 4 Pt at 2.77 Å [cuboctahedron]", "Pd1": "4 Pd at 2.75 Å, 4 Pt at 2.75 Å and 4 Mn at 2.76 Å [cuboctahedron]", "Pd2": "2 Mn at 2.73 Å, 4 Pd (2 at 2.75 and 2 at 2.81 Å) and 6 Pt (4 at 2.76 and 2 at 2.81 Å) [cuboctahedron]", "Pt": "8 Pd (2 at 2.75, 4 at 2.76 and 2 at 2.81 Å), 2 Mn at 2.77 Å and 2 Pt at 2.77 Å [cuboctahedron]"}, "shortest_distances_of_other_pairs_Å": {"Mn–Mn": 3.88}, "lowest_mixture_of_other_formulas": [{"formula": "MnPd4Pt", "space_group": "Cmmm", "share_of_atoms": 0.5, "formation_energy_eV_per_atom": -0.294, "structure_is_by_analogy": true}, {"formula": "MnPt3", "space_group": "Pm-3m", "share_of_atoms": 0.333, "formation_energy_eV_per_atom": -0.515, "structure_is_from": "the Materials Project"}, {"formula": "Pd", "share_of_atoms": 0.167}], "energy_above_that_mixture_meV_per_atom": 8}, "structure": {"cell": {"a": 3.877, "b": 11.767, "c": 3.924}, "sites": [["Mn", "2a", 0, 0, 0], ["Pd", "2c", 0.5, 0, 0.5], ["Pd", "4i", 0, 0.3365, 0], ["Pt", "4j", 0, 0.1659, 0.5]], "relaxed_in": "r²SCAN", "before_relaxation": {"source": "a guess, made by putting other elements into another crystal's structure, and relaxing or resizing it with learned potentials", "space_group": "Cmmm", "cell": {"a": 3.876, "b": 11.772, "c": 3.933}, "sites": [["Mn", "2a", 0, 0, 0], ["Pd", "2c", 0.5, 0, 0.5], ["Pd", "4i", 0, 0.3369, 0], ["Pt", "4j", 0, 0.1663, 0.5]]}}, "notes_on_the_results": {"notes": ["The relaxed crystal is itself among the listed phases, one built by analogy with a form of Pd₃Pt₂Sb."]}, "run_times": {"relaxation_and_ground_state": ["The learned potential PET-OMat, first guess at the structure, which DFT may not use (6 atoms): 8 s on 4 vCPUs (AMD EPYC).", "r²SCAN single point, 6 runs (6 atoms, spin-polarised): from 10 s (120 k-points) to 32 s (972 k-points) on 4 vCPUs (AMD EPYC), summing to 1.8 min.", "r²SCAN single point, 6 runs (12 atoms, spin-polarised): from 9 s (240 k-points, light settings) to 15 s (486 k-points) on 16 vCPUs (AMD EPYC), summing to 71 s.", "r²SCAN relaxation, 2 runs (spin-polarised): 12 s (6 atoms, 400 k-points, 4 steps) and 24 s (12 atoms, 486 k-points, 5 steps) on 16 vCPUs (AMD EPYC).", "r²SCAN single point with band energies (12 atoms, 486 k-points, bands at 219 k-points, spin-polarised): 41 s on 16 vCPUs (AMD EPYC).", "r²SCAN single point with density of states (12 atoms, 96 k-points, 768-point k-mesh for the density of states, spin-polarised): 20 s on 16 vCPUs (AMD EPYC).", "r²SCAN+SOC single point with density of states (12 atoms, 96 k-points, 768-point k-mesh for the density of states): 65 s on 16 vCPUs (AMD EPYC).", "Together these used 70 vCPU-minutes."]}}